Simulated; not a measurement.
{"formula": "BaYAuTeSe2", "space_group": "Cmcm", "property": "Bader charges", "method": {"name": "r²SCAN+rVV10, with Bader's analysis of the density", "program": "our DFT code", "known_error": "In our tests on over 100 crystals, our DFT code's and VASP's mean charges of an element differed by 0.01 e in the median, and by about 0.3 e at most, in perchlorates, where our DFT code's match a calculation with all the electrons."}, "notes": ["A Bader charge is not an oxidation state: in a salt it's usually smaller, and in an alloy it also counts how the atoms share the space.", "Our own script averages the atoms' charges, and gives any maximum of the density on a bond between two like atoms of a non-metal or metalloid to those atoms.", "The values leave out spin–orbit coupling.", "The remaining notes are on the crystal's structure and ground state.", "Without spin–orbit coupling, a narrow gap in r²SCAN+rVV10 of a compound of Sb, Te, Hg or Tl can be too wide as well as too narrow."], "structure": {"cell": {"a": 4.258, "b": 14.599, "c": 11.135}, "sites": [["Ba", "4c", 0, 0.2262, 0.25], ["Y", "4a", 0, 0, 0], ["Au", "4c", 0, 0.5312, 0.25], ["Te", "4c", 0, 0.91, 0.25], ["Se", "8f", 0, 0.3692, 0.5547]], "relaxed_in": "r²SCAN+rVV10", "starting_structure": "a calculated one from the Open Quantum Materials Database"}, "values": {"mean_charges_e": {"Ba": 1.44, "Y": 1.94, "Au": -0.36, "Te": -0.82, "Se": -1.1}, "mean_basin_volumes_Å3": {"Ba": 27.4, "Y": 15.5, "Au": 24.2, "Te": 36.6, "Se": 34.7}}, "ground_state": {"method": "r²SCAN+rVV10", "program": "our DFT code", "energy_above_hull_meV_per_atom": 96, "magnetic_order": "none"}, "run_times": {"this_property": ["Our DFT code, r²SCAN+rVV10 single point with Bader charges (12 atoms, 120 k-points): 30 s on 4 vCPUs (AMD EPYC)."]}}